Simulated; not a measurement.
{"formula": "CaCr2As2", "space_group": "I4/mmm", "property": "plasma frequency and Fermi velocity", "method": {"name": "r²SCAN", "program": "The DFT code and BoltzTraP2 26.3.1", "known_error": "In our tests on 28 metals, its plasma frequencies missed the measured ones by 13% in the median and were mostly too high, most of all in the magnets Fe and FeSn, at 1.7 and 2.6 times the measured."}, "notes": ["BoltzTraP2 interpolated the bands from 270 irreducible k-points. The sums over the Fermi surface are at 300 K, without spin–orbit coupling. The plasma frequency is Drude's, unscreened. All electrons are taken to have one mean free path λ, which isn't calculated. Correlations that make electrons heavier are left out.", "These are the figures of the magnetic order that is given, and can change much with that order.", "The remaining notes are on the crystal's structure and ground state.", "r²SCAN puts the magnetic metals Cr, Fe and Co too low in energy beside many of their compounds, so one that has been made can seem unstable, most of all where that element is among its competing phases.", "r²SCAN can give a metal moments that are too large, or that the real one lacks, and can choose the wrong order.", "r²SCAN's large moments on Cr made several metals' volumes over 5% too large in our tests."], "structure": {"cell": {"a": 4.016, "c": 12.034}, "sites": [["Ca", "2a", 0, 0, 0], ["Cr", "4d", 0, 0.5, 0.25], ["As", "4e", 0, 0, 0.3748]], "relaxed_in": "r²SCAN", "starting_structure": "a calculated one from the Open Quantum Materials Database"}, "values": {"plasma_frequency_eV": 3.3, "rms_fermi_velocity_1e5_m_per_s": 4.06, "resistivity_times_mean_free_path_1e-16_ohm_m2": 19.0, "lowest_plasma_frequency_eV": 2.37, "highest_plasma_frequency_eV": 3.68, "resistivity_times_mean_free_path_along_best_axis_1e-16_ohm_m2": 15.0, "resistivity_times_mean_free_path_along_worst_axis_1e-16_ohm_m2": 40.7}, "ground_state": {"method": "r²SCAN", "program": "dft", "energy_above_hull_meV_per_atom": 36, "magnetic_order": "antiferromagnetic"}, "notes_on_the_results": {"notes": ["The plasma frequency is 3.68 eV in the ab plane and 2.37 along c, with a root mean square of 3.30. On their own k-mesh, these sums have 0.49 states per eV and atom at the Fermi level.", "The resistivity times λ is 15.0 × 10⁻¹⁶ Ω m² in the ab plane and 40.7 along c, with a harmonic mean of 19.0."]}, "run_times": {"this_property": ["r²SCAN single point with band energies, 5 runs (10 atoms, 432 k-points, spin-polarised): from 9 s (bands at 50 k-points) to 29 s (bands at 320 k-points) on 16 vCPUs (AMD EPYC), summing to 1.8 min.", "BoltzTraP2, band interpolation and Boltzmann transport, 3 runs (10 atoms, 12 bands): from 5 s (50 irreducible k-points) to 8 s (115 irreducible k-points) on 4 vCPUs (Intel Xeon), summing to 20 s.", "Together these used 30 vCPU-minutes."]}}